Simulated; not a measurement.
{"what": "Modifying a surface, as before an etch: added O, on bare Rh(100)", "coverage": "8 O atoms in the cell, which is 7.0 per nm², or 1/2 for each (1×1) cell of the unreconstructed face", "series": "The coverage changes, through 1, 4, 8, 12, 16, 24 and 32 in the cell.", "method": "Plane-wave PAW DFT in our DFT code, with a smooth cutoff centred on 570 eV, a Γ-centred 3×3 mesh, a dipole correction, and Gaussian smearing of 0.2 eV, extrapolated to zero. Slabs and gases were relaxed in r²SCAN+rVV10. RPBE and rev-vdW-DF2 are single points on the r²SCAN+rVV10 structures and lattice, and of those only rev-vdW-DF2 has dispersion. The cell keeps the untreated lattice, so a modified layer can be strained. Energies have no zero-point, thermal or spin–orbit terms, and none is a barrier. Each slab's energy had a search for lower electronic states, spin-polarised ones included. Each gas is the lowest of a few shapes, in each functional's own lowest spin, which needn't be the measured ground state.", "starting_surface": "Rh₈₀, over 114.8 Å². The slab was cut from the bulk crystal, with 5 atomic layers. The lowest 2 are held at the bulk's places.", "search": "Basin hopping with short anneals, on the learned potentials PET-MAD-XS and PET-MAD-S (1.6), which have no spin, tried 17,962 structures, with the added atoms on the surface, in its bonds and beneath it. From the lowest, 200 more were tried on another learned potential. The lowest structures with other added elements were also tried here, first on a learned potential. The surface's own atoms could move, but none was added or lost. A structure didn't count if a molecule had come off, if two like added atoms had bonded, if one lay among the held atoms, or if it stood over 6 Å above the starting top. DFT calculated 20 of them and relaxed 11, with PET-MAD-S choosing the optimiser's steps. DFT ranked them without spin, apart from the few that had a search for lower states, and then tried 11 of the others again with spin. The lowest in this cell needn't be the real surface's form, nor one that it can reach.", "known_errors": "This kind's check against measurements passed for structures, and missed for energies and levels. In r²SCAN+rVV10, 25 bond lengths of adatoms on metals, Si and Ge were off by a mean 1.3% (0.03 Å), and the commonest site was right in all 30 layers, though for I on Ni(100) the lowest structure was a rebuilt one, and not the measured overlayer. It overbound H, O, Cl and I on metals by a mean 12% of the bond to the free atom (0.41 eV in 14 cases, against a mark of 8%), and by 28% in the four with a halogen. On those 14, rev-vdW-DF2 erred by 12% and RPBE by 5%. They take the lowest calculated coverage, which can be below the measured one. In r²SCAN+rVV10, eight changes of a work function, ionisation energy or electron affinity were off by a mean 38% (0.51 eV, against a mark of 25%), and 11 of 12 measured signs were right. The largest error was 87% (2.6 eV), for O on diamond, where the search found a rebuilt layer that the real surface needn't have. Against nine measured enthalpies of reactions among main-group gases, the bare electronic energies were off by a mean 2% (0.16 eV) in r²SCAN+rVV10, 8% in RPBE, 5% in rev-vdW-DF2 and 2% in HSE06. Against four of tungsten's fluorides, which also lack spin–orbit coupling, r²SCAN+rVV10 overbound by a mean 7% (0.9 eV). Removal energies haven't been checked against measurements, and aren't etch rates. They can jump by several eV between coverages, with how well the hole heals. Of about 1,600 whose remaining atoms another calculation also reached, a fifth were over 10% lower with the rest in its lowest known form. RPBE's removal energies can be far below the others'. In one test each on Si, TiN and HfO₂, relaxing the slabs in RPBE at its own volume raised them by 1, 5 and 19% (up to 0.65 eV), which closed under a fifth of that difference. A second search, twice as hard and from another seed, ended over 0.05 eV a cell above or below the first in 3 of 78 plain overlayers, and in 33 of 76 rebuilt layers. Those 33 differed by a median 3% of the mean reaction energy (0.04 eV), and four by over 10%. On the same structures and one k-point, VASP differed from our DFT code by a mean 0.7% in both 173 reaction energies (0.01 eV) and 100 removal energies (0.03 eV).", "doubts": ["Some of these results are doubtful; see the notes after them."], "lowest_structure_in_r²SCAN+rVV10": "The added atoms lie on the surface, and break none of its back bonds.", "reaction_energies_eV (negative is downhill)": [{"reaction": "1/2 O₂(g) → O(surface)", "mean_from_the_starting_surface": {"r²SCAN+rVV10": -2.16, "RPBE": -1.59, "rev-vdW-DF2": -2.06}, "methods_on_its_sign": "they agree", "mean_from_4_to_8_in_the_cell": {"r²SCAN+rVV10": -1.98, "RPBE": -1.48, "rev-vdW-DF2": -1.91}}, {"reaction": "O(g) → O(surface)", "mean_from_the_starting_surface": {"r²SCAN+rVV10": -4.99, "RPBE": -4.48, "rev-vdW-DF2": -5.14}, "methods_on_its_sign": "they agree"}, {"reaction": "H₂O(g) → O(surface) + H₂(g)", "mean_from_the_starting_surface": {"r²SCAN+rVV10": 0.33, "RPBE": 0.77, "rev-vdW-DF2": 0.37}, "methods_on_its_sign": "they agree"}], "taking_off_an_atom": {"about": "The energy to take one atom of the surface into the gas, alone or with ligands from within 5 Å. PET-MAD-S ranked up to 12 unlike atoms that have enough within that reach, mostly with only their own and the nearest others, and DFT relaxed what the easiest of those left behind. That had no further search, so each value is an upper bound on its reaction's energy in this cell. A lone atom was taken from a modified site. Bonds and moves are net changes, since a like atom can drop into the hole. Only these products were tried.", "from_this_surface": [{"leaves_as": "Rh(g)", "its_unpaired_electrons_in_r²SCAN+rVV10": 3, "energy_eV": {"r²SCAN+rVV10": 6.5, "RPBE": 5.63, "rev-vdW-DF2": 6.82}, "methods_on_the_sign": "they agree", "bonds_cut": {"Rh–Rh": 8, "Rh–O": 1}, "net_bonds_gained_by_the_rest": {"Rh–O": 2}, "atoms_tried": 2, "largest_move_of_the_rest_Å": 0.92, "doubts": ["Some of these results are doubtful; see the notes after them."], "notes_on_the_results": {"doubts": ["It's magnetic in r²SCAN+rVV10 (7.8 μB over all atoms) but hardly or not at all in RPBE, so that may be r²SCAN's known excess of magnetism."]}}, {"leaves_as": "RhO₂(g)", "its_unpaired_electrons_in_r²SCAN+rVV10": 1, "energy_eV": {"r²SCAN+rVV10": 6.9, "RPBE": 4.6, "rev-vdW-DF2": 6.25}, "methods_on_the_sign": "they agree", "bonds_cut": {"Rh–Rh": 8, "Rh–O": 4}, "its_ligands": "It had 2 of its 2 ligands already.", "atoms_tried": 10, "largest_move_of_the_rest_Å": 0.2, "doubts": ["Some of these results are doubtful; see the notes after them."], "notes_on_the_results": {"doubts": ["In r²SCAN+rVV10 the program warned of: unconfirmed nonmagnetic state."]}}], "from_the_starting_surface": [{"leaves_as": "Rh(g)", "its_unpaired_electrons_in_r²SCAN+rVV10": 3, "energy_eV": {"r²SCAN+rVV10": 6.48, "RPBE": 5.55, "rev-vdW-DF2": 6.83}, "methods_on_the_sign": "they agree", "bonds_cut": {"Rh–Rh": 8}, "atoms_tried": 1, "largest_move_of_the_rest_Å": 0.04, "doubts": ["Some of these results are doubtful; see the notes after them."], "notes_on_the_results": {"doubts": ["In r²SCAN+rVV10 the program warned of: unconfirmed nonmagnetic state."]}}]}, "the_modified_layer": {"about": "All in r²SCAN+rVV10, as means over each group. For the surface's own atoms, two numbers are the values before and after the modification. Bonds are judged by distance. A back bond joins two of the starting surface's atoms, other than H and terminal groups, and counts as broken once it's 25% longer or another atom has gone into it. ICOHP (more negative for a stronger covalent bond, and not a bond energy) and the bond order ICOBI come from our DFT code's own, still provisional projection, and compare only between bonds of the same elements. Bader's charges are left out where their basins are in doubt. Löwdin's depend on the projection, and show only trends.", "added_atoms": [{"atoms": "8 O, bonded to 3 Rh", "height_over_those_Å": 1.03, "Bader_charge_e": -0.8, "Löwdin_charge_e": -0.63, "O–Rh": {"length_Å": 2.009, "range_Å": [1.98, 2.05], "ICOHP_eV": -3.14, "ICOBI": 0.44}}], "lowest_and_highest_added_atom_over_the_starting_top_Å": [1.11, 1.21], "mean_distance_to_the_nearest_like_added_atom_Å": {"O": 3.45}, "the_surface's_atoms": [{"atoms": "8 Rh, bonded to 1 O of the added atoms", "rise_Å": 0.07, "Bader_charge_e": [-0.04, 0.29], "change_of_Löwdin_charge_e": 0.27, "back_bonds_an_atom": {"before": 8.0, "kept": 8.0}, "kept_back_bonds": {"to": "Rh", "length_Å": [2.65, 2.691], "ICOHP_eV": [-1.33, -1.14], "ICOBI": [0.267, 0.237]}}, {"atoms": "8 Rh, bonded to 2 O of the added atoms", "rise_Å": 0.16, "Bader_charge_e": [-0.04, 0.47], "change_of_Löwdin_charge_e": 0.42, "back_bonds_an_atom": {"before": 8.0, "kept": 8.0}, "kept_back_bonds": {"to": "Rh", "length_Å": [2.65, 2.732], "ICOHP_eV": [-1.33, -0.98], "ICOBI": [0.267, 0.217]}}], "broken_back_bonds_in_the_cell": 0}, "levels_eV": {"work_function_before_and_after": {"r²SCAN+rVV10": [5.2, 5.78], "RPBE": [4.92, 5.42], "rev-vdW-DF2": [5.38, 5.86]}, "its_change": {"r²SCAN+rVV10": 0.57, "RPBE": 0.5, "rev-vdW-DF2": 0.48}}, "other_structures": {"others_that_r²SCAN+rVV10_relaxed_to_within_0.01_to_0.2_eV_a_cell": 3, "some_with_other_sites_or_bonds (which needn't be the next lowest)": [{"r²SCAN+rVV10_energy_above_this_one_eV_a_cell": 0.17, "added_atoms": "6 O bonded to 3 Rh; 2 O bonded to 2 Rh. Broken bonds of the surface's own: 8. New ones: 2."}, {"r²SCAN+rVV10_energy_above_this_one_eV_a_cell": 0.2, "added_atoms": "6 O bonded to 3 Rh; 1 O bonded to 2 Rh; 1 O bonded to 4 Rh. Broken bonds of the surface's own: 8. New ones: 1."}]}, "structure": {"about": "Relaxed in r²SCAN+rVV10, in Cartesian Å, and without its 32 deepest atoms.", "cell": [[10.714, 0.0, 0.0], [0.0, 10.714, 0.0], [0.0, 0.0, 27.0]], "added": ["O 5.05 5.04 10.72", "O 2.94 2.36 10.68", "O 5.67 0.24 10.67", "O 3.00 7.79 10.67", "O 7.80 2.98 10.67", "O 0.31 5.60 10.67", "O 8.27 7.72 10.67", "O 10.46 10.47 10.62"], "others": ["Rh 9.19 9.24 9.68", "Rh 4.21 6.55 9.68", "Rh 6.57 4.19 9.68", "Rh 1.47 6.88 9.67", "Rh 4.15 1.15 9.67", "Rh 6.87 1.47 9.66", "Rh 3.85 3.89 9.66", "Rh 9.51 6.52 9.65", "Rh 1.50 1.52 9.59", "Rh 3.85 9.22 9.59", "Rh 6.84 6.85 9.58", "Rh 1.18 4.18 9.58", "Rh 9.22 3.86 9.58", "Rh 6.54 9.53 9.58", "Rh 1.18 9.53 9.56", "Rh 9.53 1.19 9.56", "Rh 5.36 5.37 7.69", "Rh 0.01 2.69 7.68", "Rh 8.04 8.05 7.68", "Rh 5.36 8.03 7.68", "Rh 8.04 2.66 7.68", "Rh 2.66 8.03 7.68", "Rh 5.33 0.00 7.68", "Rh 10.70 5.36 7.67", "Rh 2.68 2.69 7.67", "Rh 2.68 10.71 7.67", "Rh 5.36 2.68 7.67", "Rh 10.71 8.03 7.67", "Rh 2.68 5.36 7.67", "Rh 0.01 0.02 7.66", "Rh 8.03 5.35 7.66", "Rh 8.03 10.71 7.66", "Rh 4.01 4.01 5.80", "Rh 6.71 1.36 5.79", "Rh 1.35 6.71 5.79", "Rh 1.32 9.39 5.79", "Rh 9.39 6.68 5.79", "Rh 4.03 1.33 5.79", "Rh 6.69 6.69 5.79", "Rh 9.38 1.33 5.79", "Rh 9.35 9.35 5.78", "Rh 4.02 9.38 5.78", "Rh 6.69 4.02 5.78", "Rh 1.35 4.02 5.77", "Rh 4.01 6.70 5.77", "Rh 6.69 9.37 5.77", "Rh 9.38 4.02 5.77", "Rh 1.34 1.34 5.76"]}, "notes_on_the_results": {"doubts": ["In r²SCAN+rVV10 the program warned of: unconfirmed nonmagnetic state.", "Of the starting surface: In r²SCAN+rVV10 the program warned of: unconfirmed nonmagnetic state."]}, "run_times": ["r²SCAN+rVV10 relaxation of the starting surface in our DFT code, with other functionals' single points (80 atoms): 3,024 s on 16 vCPUs (AMD EPYC).", "r²SCAN+rVV10 relaxations of a gas in our DFT code, with other functionals' single points, 6 runs (1 to 3 atoms): 29 to 2,638 s each on 8 vCPUs (AMD EPYC).", "relaxations with the treatment undone, on the learned potential PET-MAD-S (1.6): 14 s on 32 vCPUs (AMD EPYC).", "r²SCAN+rVV10 relaxations of the surfaces that products leave behind, in our DFT code, with other functionals' single points, 2 runs (79 to 85 atoms): 1,570 to 3,765 s each on 32 vCPUs (AMD EPYC).", "basin hopping on the learned potentials PET-MAD-XS and PET-MAD-S (1.6), 2 runs (88 atoms): 983 to 1,523 s each on 16 vCPUs (AMD EPYC).", "random changes to structures, with no calculation: 8 s on 4 vCPUs (AMD EPYC).", "relaxations with a learned potential, and not DFT, 2 runs (88 atoms): 1 to 17 s each on one shared H100.", "r²SCAN+rVV10 relaxations of a coverage's candidates in our DFT code, with other functionals' single points, 2 runs (88 atoms): 5,183 to 18,469 s each on 32 vCPUs (AMD EPYC, Intel Xeon)."]}